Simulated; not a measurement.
{"material": "amorphous Hf₅₄Si₃₉Al₇ oxynitride with 50% N", "nominal_atomic_percent": {"Al": 2.72, "Hf": 21.0, "N": 30.56, "O": 30.56, "Si": 15.16}, "how_its_cells_were_made": "The learned potential PET-MAD-S 1.6 cooled 6 melts of about 100 atoms (starting temperature 4300 to 4400 K) at 95 to 97 K/ps, with its pressure corrected to DFT's, to 45% of their starting temperature, and then to 300 K in a few ps. VASP, in r²SCAN+rVV10 without spin, then relaxed each glass's atoms and volume at 0 K. Springs kept the hot anions from pairing. So fast a quench leaves more disorder than a real glass has, and the composition may really crystallise or unmix.", "cell": "Number 3 of 6. One cell's values scatter about the glass's.", "atoms_in_the_cell": {"Al": 3, "Hf": 21, "N": 31, "O": 32, "Si": 16}, "structure": {"method": "A learned potential's quench, last relaxed in r²SCAN+rVV10 by our DFT code.", "cubic_cell_side_angstrom": 10.822, "positions_angstrom": {"Al": [[8.37, 5.43, 6.02], [5.81, 0.44, 7.93], [6.95, 7.98, 7.79]], "Hf": [[5.86, 3.53, 5.54], [3.25, 3.1, 9.5], [8.65, 10.61, 7.2], [8.98, 2.0, 4.51], [6.69, 2.97, 9.45], [9.62, 1.39, 10.58], [7.35, 5.13, 2.73], [4.4, 3.31, 2.44], [2.29, 9.96, 2.65], [5.47, 5.67, 0.17], [1.31, 5.56, 7.6], [8.3, 7.99, 0.91], [0.26, 7.5, 10.33], [5.41, 8.95, 1.46], [3.76, 0.47, 10.7], [0.79, 1.49, 7.79], [3.88, 8.04, 9.34], [3.85, 1.13, 5.22], [8.76, 5.68, 9.08], [10.79, 6.92, 2.86], [8.24, 8.31, 4.79]], "N": [[0.25, 4.93, 3.22], [5.6, 6.98, 8.89], [8.09, 0.03, 5.06], [7.62, 1.7, 10.79], [8.6, 3.6, 3.09], [1.88, 3.47, 7.94], [5.91, 8.13, 6.18], [5.35, 5.32, 6.47], [3.37, 8.79, 7.48], [1.79, 1.92, 5.75], [9.73, 1.73, 6.6], [0.83, 7.61, 7.26], [8.89, 8.56, 6.82], [10.4, 8.43, 1.22], [8.0, 3.62, 5.82], [2.22, 6.53, 3.49], [10.8, 2.19, 3.52], [7.41, 6.34, 4.7], [2.71, 0.82, 3.55], [4.85, 10.75, 6.45], [9.02, 7.51, 9.88], [6.4, 7.14, 1.29], [7.06, 1.76, 7.61], [8.61, 9.29, 2.93], [3.54, 8.2, 2.26], [4.63, 9.48, 10.45], [1.88, 4.85, 5.72], [10.1, 7.5, 4.72], [4.97, 4.28, 9.18], [0.04, 5.41, 9.55], [2.58, 3.48, 3.53]], "O": [[5.36, 0.47, 1.34], [5.09, 1.46, 9.26], [1.69, 8.65, 9.44], [7.55, 0.97, 2.59], [7.36, 4.92, 10.24], [3.9, 5.25, 1.78], [2.47, 1.19, 9.22], [9.98, 5.81, 6.79], [7.68, 6.25, 7.49], [6.95, 9.85, 8.15], [6.08, 4.11, 1.38], [5.74, 4.42, 3.83], [6.08, 9.61, 3.38], [2.19, 10.63, 0.9], [0.07, 2.6, 9.54], [4.06, 2.9, 6.38], [4.8, 6.73, 4.2], [0.47, 9.71, 3.3], [2.0, 4.03, 10.72], [3.88, 2.45, 0.65], [10.37, 3.45, 0.93], [8.57, 3.56, 8.54], [3.61, 6.76, 0.06], [1.33, 6.6, 1.07], [9.76, 0.33, 8.91], [10.04, 0.3, 1.31], [7.32, 9.85, 0.69], [3.2, 6.02, 8.18], [8.93, 6.36, 2.12], [1.04, 10.37, 7.34], [5.23, 2.06, 4.14], [3.49, 8.91, 4.84]], "Si": [[5.84, 6.59, 5.43], [1.61, 2.08, 3.98], [10.23, 7.5, 6.41], [2.9, 6.58, 1.59], [10.09, 9.77, 2.2], [8.43, 2.67, 7.17], [6.95, 0.62, 1.06], [3.51, 7.58, 3.86], [7.44, 10.47, 3.53], [1.77, 4.93, 4.02], [0.45, 3.98, 10.4], [2.44, 3.38, 6.35], [1.72, 8.97, 7.76], [4.84, 5.62, 8.08], [10.24, 3.6, 2.63], [4.47, 9.12, 6.26]]}}, "density": {"method": "The volume that VASP's r²SCAN+rVV10 gave after the learned potential's quench.", "known_error": "It was 4% from the measured density (root mean square) in 45 oxide glasses and dense films.", "g_per_cm3": 6.85}, "thermal_conductivity": {"method": "Calculated by the harmonic theory of Allen and Feldman, in r²SCAN+rVV10 without spin, by our plane-wave PAW DFT code. That relaxed the cell's atoms again at its volume, to 0.003 eV/Å, and found its force constants by perturbation theory, at 500 eV and Γ. They were interpolated to 4×4×4 wavevectors, with the long-ranged forces of the Born charges. A mode's diffusivity sums its couplings to the others by the heat flux, and we gave that sum's delta function a Gaussian's standard deviation of 1.4 meV, which is four spacings of the lower half of the modes. The modes have Bose–Einstein statistics, and the structure is frozen at every temperature. Anharmonicity, the long free paths of sound waves, any electrons' heat and a film's interfaces are left out.", "known_error": "It usually reads low, and it failed its check on films. For about 55 bulk oxide glasses at room temperature, it gave a median 0.8 of the measured value, and 0.65 to 1.1 for eight in ten. About a quarter of those were measured as diffusivities, which we multiplied by our own heat capacities. For 19 oxide and nitride films the median was 0.8 too, but that range was 0.5 to 1.6, and it predicted the changes between one laboratory's films no better than assuming none. In–Zn and In–Ga–Zn oxides read 0.45 to 0.75, and no oxide of Hf or Zr could be checked. Other temperatures are nearly unchecked, and the cold values can be much lower still, as Si₃N₄'s was at 100 K.", "at_300_k_w_per_m_k": 0.667, "along_x_y_and_z_at_300_k_w_per_m_k": [0.668, 0.67, 0.665], "by_temperature_w_per_m_k": {"100 K": 0.313, "150 K": 0.435, "200 K": 0.532, "250 K": 0.609, "300 K": 0.667, "400 K": 0.747, "500 K": 0.796, "600 K": 0.827}}, "dielectric_response": {"method": "Perturbation theory in r²SCAN+rVV10 by our DFT code, on a shifted 2×2×2 mesh, with the ions' part from the harmonic modes at Γ. One soft mode can dominate that part in a cell.", "known_error": "These weren't themselves checked against measurements. In 356 oxide cells both constants were a median 2% above those of a method in VASP, whose static constant erred by about 25% against measured oxides. That one was 1.6 to 1.8 times too high for five of nine films with much La or Zr, and only 0.4 to 0.6 of the four highest measured constants, those of Nb₂O₅, SrTa₂O₆, LaLuO₃ and a bismuth borate.", "electronic_dielectric_constant": 4.54, "static_dielectric_constant": 15.0, "mean_born_charges_e": {"Al": 2.94, "Hf": 4.64, "N": -2.76, "O": -2.33, "Si": 3.38}}, "run_times": ["r²SCAN+rVV10 relaxation, perturbation theory with a field and Allen–Feldman sums in our DFT code (103 atoms): 809 s on 16 vCPUs (AMD EPYC)."]}